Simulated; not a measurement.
{"material": "amorphous Sb₃₃Si₃₂Te₃₅", "family": "selector and phase-change alloys", "design": {"base": "Sb", "second": "Te", "second_percent": 35, "third": "Si", "third_percent": 32, "fourth": null, "fourth_percent": 0}, "nominal_atomic_percent": {"Sb": 33.0, "Si": 32.0, "Te": 35.0}, "method": "One cell of this glass, which learned potentials quenched from the melt and DFT then relaxed. One cell's values scatter about the glass's. The melts were cooled under a load, which was chosen to bring six trial glasses near their measured densities. So fast a quench leaves more disorder than a real glass has, and the composition may really crystallise or unmix. VASP then calculated the cells in r²SCAN+rVV10 at one k-point, without spin. A cell counts as relaxed if no force is over 0.15 eV/Å. A learned potential proposes how the ions follow a strain or a field, and directions in which it slides are pinned. That can leave one cell's modulus a fifth too high. The moduli are Voigt's averages, an upper bound. Neighbours are counted within 0.4 Å of the sum of their covalent radii but not across four-membered rings, and their means are over the atoms. The mean bond length averages each kind of bond's median. The formation energy is from the elements' crystals and molecules, whose runs had their own cutoff and k-meshes, with no correction. The electrons' responses are plain r²SCAN's. The spectrum is of independent electrons on a finer mesh, with the empty bands raised by HSE06's shift. Tauc's line is fitted where α is 100,000 to 400,000 per cm. The index is at 1550 nm, from that spectrum alone. The index leaves out the defects' absorption, below the Tauc gap or under 0.25 eV in r²SCAN. A nearly gapless cell's index can be a fifth from the others'.", "check_against_measurements": {"summary": "Against measurements on chalcogenide films and glasses, this method's mean error, and its root-mean-square error in a change, were: density 3% low and 4% (32 cases, and 1 with no value); Young's modulus 14% low and 20% (32 cases); index 7% high and 11% (18 cases); dielectric constant κ 4% high and 24% (8 cases, and 2 with no value); Tauc gap 22% low and 29% (27 cases). Over amorphous materials of all sorts, they were 1% high and 2% for 50 bond lengths, and 1% high and 13% for 53 coordination numbers. Between like materials the Tauc gap did no better than predicting no change. There were too few cases to judge dielectric constant κ. No formation energy or thermal conductivity was compared.", "properties": {"density": {"bar": "met", "least_change_taken_as_resolved": "10%"}, "Young's modulus": {"bar": "missed, with an error in a change of 20%, against a bar of 13% and 44% for predicting no change", "least_change_taken_as_resolved": "22%"}, "refractive index": {"bar": "missed, with an error in a change of 11%, against a bar of 3.5% and 22% for predicting no change", "least_change_taken_as_resolved": "13%"}, "mean bond length": {"bar": "missed, with an error in a change of 2.7% among films, against a bar of 2% and 22% for predicting no change", "least_change_taken_as_resolved": "4%"}, "mean coordination number": {"bar": "missed, with an error in a change of 13% (15% among films), against a bar of 10% and 69% for predicting no change", "least_change_taken_as_resolved": "17%"}}, "failed": {"Tauc gap, between like materials": "an error in a change of 29%, against a bar of 9% and 24% for predicting no change"}}, "atoms_in_the_cell": {"Sb": 32, "Si": 31, "Te": 34}, "density_g_per_cm3": 4.955, "youngs_modulus_gpa": 31.266, "mean_coordination": 2.99, "mean_bond_length_angstrom": 2.642, "formation_energy_ev_per_atom": 0.091, "refractive_index": 4.248, "tauc_gap_ev": 0.544, "bulk_modulus_gpa": 22.872, "shear_modulus_gpa": 12.288, "hse06_gap_between_levels_at_gamma_ev": 0.638, "failures": ["It gave no response to a field. Its gap in r²SCAN is under 0.25 eV, which is too narrow for a finite field."], "structure_from_the_learned_potential": {"cubic_cell_side_angstrom": 14.436, "positions_angstrom": {"Sb": [[6.284, 13.859, 1.623], [10.912, 8.737, 11.825], [5.841, 11.4, 5.533], [5.657, 13.859, 13.258], [2.829, 7.953, 10.045], [4.764, 7.343, 12.119], [6.974, 1.59, 11.81], [0.74, 9.1, 1.438], [3.344, 4.815, 1.346], [4.211, 13.943, 5.456], [8.726, 2.809, 7.328], [3.525, 5.634, 4.208], [5.167, 7.81, 3.007], [10.984, 0.449, 12.094], [11.393, 1.408, 1.725], [3.112, 1.068, 13.585], [6.366, 6.541, 0.661], [13.53, 0.68, 6.405], [12.373, 10.979, 12.965], [2.663, 0.424, 3.153], [14.158, 10.8, 4.86], [10.92, 11.963, 6.208], [10.303, 10.245, 9.178], [12.117, 13.926, 4.016], [6.605, 6.229, 6.64], [13.991, 12.418, 2.452], [3.566, 11.459, 12.988], [5.118, 1.728, 7.2], [4.558, 10.23, 9.284], [13.608, 7.08, 2.665], [2.51, 12.022, 10.351], [9.242, 2.274, 13.511]], "Si": [[7.19, 7.883, 11.28], [2.622, 1.665, 11.056], [10.507, 5.799, 5.139], [12.699, 3.079, 6.914], [12.01, 13.579, 7.925], [10.937, 0.579, 9.44], [2.647, 2.386, 6.995], [10.03, 7.913, 1.708], [9.99, 6.213, 8.851], [8.131, 8.504, 0.481], [11.941, 7.502, 5.968], [11.322, 4.592, 9.922], [11.621, 3.759, 4.916], [2.099, 4.24, 8.261], [9.042, 5.346, 6.898], [1.289, 0.64, 7.76], [7.285, 7.312, 4.393], [4.7, 4.861, 11.367], [8.507, 9.204, 12.71], [10.257, 12.503, 12.932], [11.036, 2.73, 8.545], [2.608, 3.965, 10.555], [10.89, 9.838, 2.7], [8.897, 10.737, 3.522], [11.369, 8.047, 8.247], [13.524, 5.405, 9.861], [9.141, 6.389, 3.281], [14.258, 4.637, 7.762], [12.472, 8.943, 4.168], [8.385, 6.021, 10.571], [11.914, 11.333, 1.174]], "Te": [[11.916, 6.974, 0.363], [9.705, 2.105, 4.769], [8.162, 4.621, 1.733], [13.155, 0.932, 13.984], [14.336, 6.554, 6.077], [0.381, 0.865, 10.12], [13.102, 11.612, 9.02], [13.533, 7.921, 9.61], [1.353, 2.903, 0.836], [3.923, 9.608, 6.619], [8.585, 14.343, 9.682], [1.448, 9.781, 11.942], [8.753, 13.041, 4.523], [8.362, 9.305, 5.55], [10.097, 4.742, 12.219], [6.616, 4.389, 9.695], [4.385, 0.298, 9.84], [12.933, 3.6, 2.778], [2.33, 7.193, 0.149], [6.525, 12.317, 8.025], [5.264, 3.437, 13.385], [1.667, 2.829, 4.746], [4.041, 12.297, 2.198], [7.545, 8.748, 8.951], [0.573, 4.84, 11.836], [5.763, 4.009, 5.014], [1.397, 13.154, 13.632], [3.306, 6.282, 7.518], [2.15, 12.832, 7.014], [8.024, 11.629, 12.069], [5.004, 1.829, 2.474], [9.97, 13.043, 0.953], [7.108, 10.466, 1.749], [2.041, 9.442, 3.884]]}}, "structure_relaxed_by_dft": {"cubic_cell_side_angstrom": 14.505, "positions_angstrom": {"Sb": [[6.1, 13.814, 1.652], [10.905, 8.724, 11.835], [5.842, 11.686, 5.344], [5.577, 14.044, 13.319], [3.093, 8.342, 9.944], [4.83, 7.538, 12.093], [6.987, 1.683, 11.942], [0.801, 9.092, 1.425], [3.257, 4.804, 1.448], [4.049, 14.049, 5.48], [8.753, 2.795, 7.508], [3.556, 5.727, 4.318], [5.267, 7.88, 3.059], [11.029, 0.384, 12.191], [11.256, 1.25, 1.738], [3.091, 1.117, 13.599], [6.381, 6.503, 0.729], [13.679, 0.749, 6.397], [12.351, 10.939, 12.989], [2.489, 0.505, 3.221], [14.149, 10.768, 4.839], [11.274, 11.856, 6.496], [10.332, 10.315, 9.262], [11.996, 13.903, 3.971], [6.683, 6.258, 6.648], [13.903, 12.377, 2.422], [3.692, 11.422, 12.954], [5.106, 1.732, 7.158], [4.862, 10.679, 9.248], [13.804, 7.012, 2.662], [2.656, 12.234, 10.357], [9.342, 2.297, 13.586]], "Si": [[7.263, 7.928, 11.257], [2.698, 1.753, 11.052], [10.551, 5.757, 5.174], [12.743, 3.088, 7.028], [12.213, 13.737, 8.0], [10.995, 0.581, 9.547], [2.619, 2.431, 7.077], [10.088, 7.792, 1.676], [10.003, 6.274, 8.897], [8.172, 8.45, 0.487], [11.947, 7.491, 5.985], [11.36, 4.67, 9.996], [11.631, 3.691, 5.015], [2.08, 4.343, 8.279], [9.099, 5.327, 6.963], [1.245, 0.715, 7.898], [7.406, 7.375, 4.425], [4.68, 4.992, 11.436], [8.53, 9.185, 12.789], [10.22, 12.467, 12.904], [11.107, 2.753, 8.687], [2.618, 4.075, 10.582], [10.977, 9.702, 2.618], [9.054, 10.65, 3.481], [11.388, 8.102, 8.275], [13.573, 5.464, 9.95], [9.202, 6.346, 3.316], [14.277, 4.686, 7.85], [12.539, 8.836, 4.118], [8.391, 6.008, 10.607], [11.896, 11.261, 1.121]], "Te": [[12.033, 6.801, 0.427], [9.664, 2.092, 4.923], [8.171, 4.571, 1.817], [13.132, 0.7, 14.18], [14.352, 6.606, 6.184], [0.391, 1.004, 10.253], [13.272, 11.666, 8.964], [13.548, 7.977, 9.678], [1.272, 2.987, 0.918], [4.11, 9.856, 6.658], [8.607, 14.467, 9.89], [1.508, 9.884, 11.9], [9.2, 13.001, 4.401], [8.475, 9.383, 5.564], [10.146, 4.875, 12.265], [6.542, 4.434, 9.735], [4.442, 0.349, 9.795], [12.884, 3.407, 2.852], [2.55, 7.269, 0.169], [6.892, 12.71, 7.657], [5.178, 3.545, 13.481], [1.648, 2.915, 4.811], [3.836, 12.284, 2.21], [7.645, 8.82, 8.943], [0.59, 4.932, 11.906], [5.786, 4.065, 5.025], [1.513, 13.14, 13.622], [3.281, 6.388, 7.473], [2.037, 12.926, 7.114], [7.932, 11.575, 12.153], [4.942, 1.742, 2.595], [9.934, 12.949, 0.871], [7.178, 10.422, 1.775], [2.032, 9.422, 3.921]]}}, "run_times": ["melt and quench on a learned NEP in LAMMPS, and an anneal on PET-MAD-S 1.6, 6 runs (97 to 103 atoms): 1,516 to 1,677 s each on 4 vCPUs (AMD EPYC).", "r²SCAN+rVV10 relaxation in VASP, 6 runs (97 to 103 atoms): 578 to 1,904 s each on 16 vCPUs (AMD EPYC, Intel Xeon).", "r²SCAN response to a field in VASP, with no result, 2 runs: 68 to 94 s each on 16 vCPUs (AMD EPYC).", "r²SCAN+rVV10 elastic constants in VASP, 6 runs (97 to 103 atoms): 521 to 2,144 s each on 16 vCPUs (AMD EPYC, Intel Xeon).", "HSE06 levels in VASP, 4 runs (97 to 103 atoms): 124 to 329 s each on 16 vCPUs (AMD EPYC, Intel Xeon).", "r²SCAN optical spectrum in VASP, 4 runs (97 to 103 atoms): 427 to 682 s each on 16 vCPUs (AMD EPYC, Intel Xeon).", "r²SCAN response to a field in VASP, 2 runs (97 to 103 atoms): 2,170 to 3,694 s each on 16 vCPUs (AMD EPYC).", "r²SCAN+rVV10 force constants in VASP, 2 runs (97 to 103 atoms): 425 to 762 s each on 16 vCPUs (AMD EPYC, Intel Xeon)."]}